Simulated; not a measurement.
{"formula": "CuAs2Se", "space_group": "P3m1", "property": "relaxed structure and formation energy", "method": {"name": "r²SCAN+rVV10", "program": "dft", "known_error": "On layered crystals in our tests, it missed measured formation enthalpies by 0.08 eV per atom and volumes by 1.9% on average. Its competing phases and elements may have used any of our builds. Put on one zero, their energies agreed within 0.13 meV per atom in nine of ten, but about one magnetic run in fifty ended in another state."}, "notes": ["A learned potential took the relaxation's first steps, and DFT finished it. No distortion of lower symmetry was looked for, except any that an order of spins or orbitals brings, so the crystal may be unstable against one.", "The hull is built from a list of measured and predicted phases of these elements, in the same method. Most of those were relaxed by a learned potential and then loosely by DFT, which in a few left the potential's cell as it was.", "In our tests the cohesive energies of 22 transition metals missed by 0.4 eV per atom on average, and a compound carries its elements' errors in proportion.", "The states at the Fermi level are averaged over about 0.1 eV.", "A label such as As1 counts that element's sites, in the structure's order.", "The formation energy is relative to fcc Cu, grey As and trigonal Se.", "Our list of phases has no other structure of this formula, so none was compared."], "structure": {"cell": {"a": 3.737, "c": 6.91}, "sites": [["Cu", "1a", 0, 0, 0], ["As", "1a", 0, 0, 0.3426], ["As", "1b", "1/3", "2/3", 0.5301], ["Se", "1c", "2/3", "1/3", 0.8762]], "relaxed_in": "r²SCAN+rVV10", "before_relaxation": {"source": "a calculated one from the Alexandria database", "space_group": "P3m1", "cell": {"a": 3.788, "c": 6.963}, "sites": [["Cu", "1a", 0, 0, 0], ["As", "1a", 0, 0, 0.3458], ["As", "1b", "1/3", "2/3", 0.5353], ["Se", "1c", "2/3", "1/3", 0.872]]}}, "values": {"formation_energy_eV_per_atom": -0.068, "energy_above_hull_meV_per_atom": 51, "cohesive_energy_eV_per_atom": 3.31, "band_gap_eV": 0.0, "states_at_fermi_level_per_eV_per_atom": 0.38, "unenhanced_sommerfeld_coefficient_mJ_per_K2_per_mol_of_atoms": 0.89, "density_g_per_cm3": 5.81, "volume_Å3_per_atom": 20.89, "magnetic_order": "none", "dimensions_of_bonding": 2, "is_polar": true, "nearest_neighbours_Å": {"Cu–Se": 2.32, "Cu–As": 2.37, "As–As": 2.52}, "neighbours": {"Cu": "3 Se at 2.32 Å and 1 As at 2.37 Å [CuSe₃As tetrahedron]", "As1": "1 Cu at 2.37 Å and 3 As at 2.52 Å", "As2": "3 As at 2.52 Å", "Se": "3 Cu at 2.32 Å"}, "shortest_distances_of_other_pairs_Å": {"Cu–Cu": 3.74}, "lowest_mixture_of_other_formulas": [{"formula": "CuAsSe", "space_group": "Pnma", "share_of_atoms": 0.75, "formation_energy_eV_per_atom": -0.159, "structure_is_from": "the Materials Project"}, {"formula": "As", "share_of_atoms": 0.25}], "energy_above_that_mixture_meV_per_atom": 51}, "notes_on_the_results": {"notes": ["Through its 1 As and 3 Se, Cu shares corners with 6 Cu (Cu–Se–Cu 107°).", "The strongest bonds, judged by their lengths, form layers, and the shortest contact between those is As–Se at 3.22 Å.", "The CuAsSe in the mixture lies 3 meV per atom below a measured form, which is in space group Pbcn (COD 1528199).", "No lower state came from starting with parallel or opposed spins."]}, "run_times": {"relaxation_and_ground_state": ["The learned potential PET-MAD, first guess at the structure, which DFT may not use (4 atoms): 12 s on 4 vCPUs (Intel Xeon).", "r²SCAN+rVV10 single point, 7 runs: from 8 s (4 atoms, 500 k-points, light settings) to 13 s (8 atoms, 225 k-points, spin-polarised, light settings) on 4 vCPUs (AMD EPYC), summing to 75 s.", "r²SCAN+rVV10 single point, 2 runs (8 atoms, spin-polarised, light settings): 12 s (250 k-points) and 13 s (288 k-points) on 16 vCPUs (AMD EPYC).", "r²SCAN+rVV10 relaxation (4 atoms, 576 k-points, 8 steps): 30 s on 4 vCPUs (AMD EPYC).", "r²SCAN+rVV10 relaxation (4 atoms, 3,087 k-points, 6 steps): 26 s on 16 vCPUs (AMD EPYC).", "r²SCAN+rVV10 single point with band energies (4 atoms, 648 k-points, bands at 296 k-points): 25 s on 4 vCPUs (AMD EPYC).", "Together these used 23 vCPU-minutes."]}}